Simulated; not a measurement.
{"formula": "LiSmP4O12", "space_group": "C2/c", "property": "large polarons", "method": {"name": "r²SCAN, by Fröhlich's model and Feynman's solution of it, from the band masses, the Born charges and the vibrations at Γ", "program": "our DFT code", "known_error": "In our tests on six simple semiconductors and halides, the electrons' coupling lay within 20% of the value that follows from measurements in five (listed by Devreese, arXiv:cond-mat/0004497) and was half of it in CuCl (whose measured phonon we took from memory), and holes, edges of d or f bands and compounds of Pb, Bi or Po weren't tested; none of those tests used our PAW files with 4f in the core."}, "notes": ["With 4f held in the core, the band edges are those of the other electrons, and the real crystal may have a 4f level between them.", "Masses are in electron masses, at the polar phonons' energy from each band edge, and α is the Fröhlich coupling. The model leaves out short-range forces, which can trap a carrier whatever its α.", "Here k is in the reciprocal vectors of the cell that is given.", "The remaining notes are on the crystal's structure and ground state.", "Sm is calculated as trivalent, with its 4f electrons held in the core, so their moment and levels are left out. Its PAW file is pslibrary's, regenerated with an added f projector that was set by agreement with VASP.", "Sm's empty 4f level may really lie below the conduction band, and narrow the gap.", "The gap in r²SCAN is usually too narrow, unless a real 4f level lies inside it."], "values": {"electron_frohlich_coupling": 2.41, "electron_polaron_binding_meV": 173, "electron_polaron_mass_m_e": 0.89, "hole_frohlich_coupling": 13.9, "hole_polaron_binding_meV": null, "hole_polaron_mass_m_e": null, "mean_longitudinal_polar_phonon_meV": 69}, "structure": {"cell": {"a": 16.391, "b": 7.043, "c": 9.709, "beta": 126.25}, "sites": [["Li", "4e", 0, 0.2042, 0.25], ["Sm", "4e", 0, 0.7017, 0.25], ["P", "8f", 0.1379, 0.0554, 0.1624], ["P", "8f", 0.1476, 0.3455, 0.5967], ["O", "8f", 0.065, 0.0047, 0.2022], ["O", "8f", 0.0724, 0.408, 0.4164], ["O", "8f", 0.1138, 0.2193, 0.0475], ["O", "8f", 0.1294, 0.3858, 0.7266], ["O", "8f", 0.1585, 0.1208, 0.5844], ["O", "8f", 0.2442, 0.083, 0.3443]], "relaxed_in": "r²SCAN", "starting_structure": "a measured one from the Crystallography Open Database"}, "ground_state": {"method": "r²SCAN", "program": "our DFT code", "energy_above_hull_meV_per_atom": 0, "magnetic_order_without_4f_moments": "none"}, "notes_on_the_results": {"notes": ["ε∞ is 2.61 and ε₀ is 6.08, and 1/ε∞ − 1/ε₀, as a mean over directions, is 0.219. The longitudinal polar modes that screen most lie between 23 and 161 meV. One mean stands for them only roughly.", "Electrons, at Γ: the conductivity mass is 0.55, and α uses ⟨√m⟩² = 0.54. Summed over the polar modes, α is 2.41, and with a mean phonon of 69 meV the length √(ħ/2mω) is 10.1 Å. The polaron is bound by 173 meV, and its mass is 0.89.", "Holes, at a point near k = (0, 0.23, 0): the conductivity mass is 33, and α uses ⟨√m⟩² = 18. Summed over the polar modes, α is 13.89, and with a mean phonon of 69 meV the length √(ħ/2mω) is 1.7 Å. The polaron is bound by 1620 meV, and its mass is 19000. The polaron's binding and mass count as no value, since so strongly coupled a carrier may well trap itself and hop, which a large polaron's model doesn't describe. Many carriers would lie further from the edge than the band was followed, so the conductivity mass and the polaron's mass are rough.", "Each band within 0.12 eV of an edge is calculated out to 0.4 Å⁻¹ from it, and interpolated smoothly between the calculated directions. The conductivity mass is from the carriers' mean squared speed in those bands, by Boltzmann's weights. Their kT is set to two fifths of the phonons' energy, so that a parabolic band's current would be carried at that energy.", "For the coupling and the range of masses, a band is taken as a parabola in each direction, which understates α and the polaron's mass where it flattens further out. Where it doesn't reach the phonons' energy, the parabola is fitted where it comes nearest to that, and is rough. In the coupling, a split-off band counts by its Boltzmann factor at 300 K, or is left out if it's over 0.04 eV away and flat in some direction. A polaron's mass is the conductivity mass times the factor that Feynman's whole solution gives for the ellipsoid that best fits its band."]}, "run_times": {"this_property": ["Our DFT code, r²SCAN DFPT Γ-point phonons, permittivity and Born charges with their ground state (36 atoms, 24 k-points): 15 min on 16 vCPUs (AMD EPYC).", "Our DFT code, r²SCAN single point with band energies, 2 runs (36 atoms, 24 k-points): 49 s (bands at 105 k-points) and 89 s (bands at 197 k-points) on 16 vCPUs (Intel Xeon).", "Our DFT code, r²SCAN single point with band energies (36 atoms, 24 k-points, bands at 1 k-point): 22 s on 4 vCPUs (Intel Xeon).", "Together these used 4.8 vCPU-hours."]}}